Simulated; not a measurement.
{"formula": "SrMg5Bi4", "space_group": "P-3m1", "property": "large polarons", "method": {"name": "r²SCAN+rVV10, by Fröhlich's model and Feynman's solution of it, from the band masses, the Born charges and the vibrations at Γ, with the response to a field in r²SCAN", "program": "dft", "known_error": "In our tests on six simple semiconductors and halides, the electrons' coupling lay within 20% of the value that follows from measurements in five (listed by Devreese, arXiv:cond-mat/0004497) and was half of it in CuCl (whose measured phonon we took from memory), and holes, edges of d or f bands and compounds of Pb, Bi or Po weren't tested."}, "notes": ["Spin–orbit coupling is left out. Where an edge is made of the levels of Bi, other than s levels, it can change that carrier's mass severalfold, and the other values change with the mass.", "Masses are in electron masses, at the polar phonons' energy from each band edge, and α is the Fröhlich coupling. The model leaves out short-range forces, which can trap a carrier whatever its α.", "Here k is in the reciprocal vectors of the cell that is given.", "The remaining notes are on the crystal's structure and ground state.", "Without spin–orbit coupling, the gap in r²SCAN+rVV10 of a compound of Pb, Bi or Po can be far wider than the real one, as it is in PbTe and Bi₂Te₃.", "With spin–orbit coupling a gap in r²SCAN+rVV10 is usually too narrow, so it needn't be nearer the real one than the gap without."], "caution": "Some of these results are doubtful; see the notes after them.", "values": {"electron_frohlich_coupling": 0.527, "electron_polaron_binding_meV": 11, "electron_polaron_mass_m_e": 0.32, "hole_frohlich_coupling": 0.515, "hole_polaron_binding_meV": 11, "hole_polaron_mass_m_e": 0.22, "mean_longitudinal_polar_phonon_meV": 22}, "structure": {"cell": {"a": 4.723, "c": 15.323}, "sites": [["Sr", "1a", 0, 0, 0], ["Mg", "1b", 0, 0, 0.5], ["Mg", "2d", "1/3", "2/3", 0.1981], ["Mg", "2d", "1/3", "2/3", 0.6747], ["Bi", "2d", "1/3", "2/3", 0.3935], ["Bi", "2d", "1/3", "2/3", 0.8673]], "relaxed_in": "r²SCAN+rVV10", "starting_structure": "a calculated one, made by putting other elements into a structure from the Materials Project or the Crystallography Open Database and relaxing it with the learned potential PET-OMat"}, "ground_state": {"method": "r²SCAN+rVV10", "program": "dft", "energy_above_hull_meV_per_atom": 4, "magnetic_order": "none"}, "notes_on_the_results": {"notes": ["ε∞ is 12.23 and ε₀ is 22.5, and 1/ε∞ − 1/ε₀, as a mean over directions, is 0.0373. The longitudinal polar modes that screen most lie between 17 and 29 meV.", "Electrons, at a point near k = (0, 0.44, 0.25): the conductivity mass is 0.28, and α uses ⟨√m⟩² = 0.31. Summed over the polar modes, α is 0.53, and with a mean phonon of 22 meV the length √(ħ/2mω) is 23.9 Å. The polaron is bound by 11.4 meV, and its mass is 0.32. With the band's anisotropy, the coupling adds to the polaron's mass, to first order, as α = 0.63 would in a round band. By direction and band, the masses run from about 0.14 to 0.81 or more, so one mass stands for them only roughly. At 0.13 Å⁻¹ from this edge the band is still within 0.03 eV of it, where even the heaviest fitted mass would put it 0.08 eV away. So the band is flatter along that way than the model takes it to be, or has another valley there, and these carriers' values are rough. Another valley at Γ, 0.13 eV further from the gap, is left out.", "Holes, at Γ: the conductivity mass is 0.19, and α uses ⟨√m⟩² = 0.28. Summed over the polar modes, α is 0.51, and with a mean phonon of 22 meV the length √(ħ/2mω) is 25.2 Å. The polaron is bound by 11.1 meV, and its mass is 0.22. With the band's anisotropy, the coupling adds to the polaron's mass, to first order, as α = 0.88 would in a round band. By direction and band, the masses run from about 0.042 to 1.0 or more, so one mass stands for them only roughly.", "Each band within 0.12 eV of an edge is calculated out to 0.4 Å⁻¹ from it, and interpolated smoothly between the calculated directions. The conductivity mass is from the carriers' mean squared speed in those bands, by Boltzmann's weights. Their kT is set to two fifths of the phonons' energy, so that a parabolic band's current would be carried at that energy.", "For the coupling and the range of masses, a band is taken as a parabola in each direction, which understates α and the polaron's mass where it flattens further out. Where it doesn't reach the phonons' energy, the parabola is fitted where it comes nearest to that, and is rough. In the coupling, a split-off band counts by its Boltzmann factor at 300 K, or is left out if it's over 0.04 eV away and flat in some direction. A polaron's mass is the conductivity mass times the factor that Feynman's whole solution gives for the ellipsoid that best fits its band.", "With so narrow a calculated gap, ε∞ and a light band's mass can be far off, and the polarons' values with them.", "Spin–orbit coupling closes the gap in r²SCAN+rVV10, so these values, which leave it out, may be far off."]}, "run_times": {"this_property": ["r²SCAN+rVV10 finite-difference Γ-point phonons with their ground state (10 atoms, 144 k-points): 58 s on 16 vCPUs (AMD EPYC).", "r²SCAN DFPT permittivity and Born charges with their ground state (10 atoms, 144 k-points, 864-point k-mesh for the density and further k-points of its own for the field's response): 2.0 min on 16 vCPUs (AMD EPYC).", "r²SCAN+rVV10 single point with band energies, 2 runs (10 atoms, 98 k-points): 8 s (bands at 56 k-points) and 12 s (bands at 197 k-points) on 16 vCPUs (AMD EPYC).", "r²SCAN+rVV10 single point with band energies, 2 runs (10 atoms, 98 k-points): 10 s (bands at 1 k-point) and 11 s (bands at 4 k-points) on 4 vCPUs (AMD EPYC).", "Together these used 54 vCPU-minutes."]}}